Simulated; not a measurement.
{"molecule": "styrene", "what": "How styrene ionises, takes up an electron and breaks into ions, in the gas", "formula": "C8H8", "smiles": "C=Cc1ccccc1", "about": "Each species is calculated as one molecule in vacuum, in its lowest form found. Molecules are chosen to fill series, and some have never been made.", "series": ["The ions of the benzenes PhX, in the gas", "Ions by the loss of all but Ph from the benzenes PhX, in the gas", "Ions by the loss of H from the benzenes PhX, in the gas"], "method": {"program": "PySCF 2.15.1, with density fitting. Our own code converges most of its orbitals, by direct minimisation, moves the atoms, and does some of its sums in a faster order.", "structures": "Relaxed in ωB97X-D3(BJ) and def2-TZVP (def2-SVP on C and H past 12 atoms), with core potentials beyond Kr, and with diffuse s and p functions for an anion. Differences of its forces gave the harmonic vibrations. Hirshfeld's charges and spins rest on spherical, spin-restricted Hartree–Fock atoms in their ground configurations, with fractional fillings.", "search": "A neutral's shapes, conformers and spins were searched with the learned potential OrbMol-v2, and then with DFT. Each ion was relaxed in its likely spins, first in def2-SVP, from the neutral's structure, from forms that the potential proposed and, with up to 8 atoms, from stretched and bent ones. It's the lowest form that any start reached, even if its bonds changed. Other isomers weren't searched for, and may lie lower.", "energies": "Differences of single points on those structures, with all electrons and scalar relativity (X2C), in x2c-TZVPPall with diffuse s, p and d functions (on H, x2c-TZVPall with a diffuse s). Each electronic state is the lowest found in ωB97X-D3(BJ), and the other methods start from it. Open shells are unrestricted, and so is a singlet where that was found to lower it. The main method is ωB97M-V, whose VV10 term is added after convergence, and B2GP-PLYP is a double hybrid. Each species has the spin that is lowest in ωB97M-V, unless all three other functionals put another lower. PBE0, and r²SCAN more so, tend to spread a hole or an extra electron too widely, which makes such ions too stable. An anion counts only if it holds its electron, in ωB97M-V and at its own structure, since the energy of one that doesn't depends on the basis.", "CCSD(T)": "On BHandHLYP's determinant of the same state, in x2c-QZVPPall with diffuse s to f functions (on H, x2c-TZVPPall with diffuse s and p). The empty orbitals are cut to the natural ones with fillings over about 10⁻⁴, and MP2 adds the rest. The valence is correlated, with the outer core of groups 1 to 12 and the filled d shell of groups 13 and 14. It isn't extrapolated to a complete basis.", "shared_terms": "Every method's value includes the same spin–orbit shift, from two-component X2C with Boettger's screening, in a split-valence basis, with 30% exact and 70% non-collinear Slater exchange, whose spin part is scaled where a transition metal's spin would otherwise change. In tests that scaling itself lowered a state by up to 0.14 eV (2% of an ionisation energy), and which states had it isn't recorded. The shift can also miss much of a degenerate level's lowering, which matters most in small radicals of heavy metals. Adiabatic values and thresholds are for 0 K, with the same unscaled zero-point energies. Vertical ones have none. An affinity is positive where the anion lies below the neutral.", "neutrals_whose_search_was_refined_in_PBE0-D3(BJ)_in_dft": ["Ph", "C2H3"]}, "checks_against_measurements": ["On 58 measured vertical ionisation energies of main-group molecules (all closed-shell, and mostly halides, hydrides and organics), ωB97M-V is off by a mean of 0.14 eV (1.3%), which passes the limit of 3% that was set beforehand, as do its trends. Its mean signed error is -0.7%, and its largest is 0.64 eV. Its differences between related molecules are 8% off, and 123 of the 123 that are clearly not zero have the right sign. The other methods' mean errors are PBE0-D3(BJ) 2.6% on 58, r²SCAN-D4 3.9% on 58, B2GP-PLYP-D3(BJ) 1.5% on 58, CCSD(T) 0.8% on 57.", "On 34 measured adiabatic ionisation energies of main-group molecules (mostly small hydrides, halides and alkyls, and none of Ga, In, Sn or Zn), ωB97M-V is off by a mean of 0.16 eV (1.6%), which passes the limit of 3% that was set beforehand, as do its trends. Its mean signed error is -1.5%, and its largest is 0.49 eV. Its differences between related molecules are 6% off, and 62 of the 63 that are clearly not zero have the right sign. The other methods' mean errors are PBE0-D3(BJ) 2.0% on 52, r²SCAN-D4 2.6% on 52, B2GP-PLYP-D3(BJ) 1.4% on 52, CCSD(T) 0.7% on 52. Cases that ωB97M-V was probably fitted to don't count for it.", "On 16 measured thresholds of dissociative ionisation (of halomethanes, three hydrides and three carbonyls), ωB97M-V is off by a mean of 0.25 eV (2.1%), which passes the limit of 3% that was set beforehand, as do its trends. Its mean signed error is -2.1%, and its largest is 0.86 eV. Its differences between related molecules are 8% off, and 20 of the 21 that are clearly not zero have the right sign. The other methods' mean errors are PBE0-D3(BJ) 0.8% on 16, r²SCAN-D4 2.1% on 16, B2GP-PLYP-D3(BJ) 4.0% on 16, CCSD(T) 1.0% on 14.", "Vertical affinities and the other thresholds have no check of their own."], "check_of_the_search": "120 of these molecules, of up to 25 atoms, were drawn at random and calculated again from other starts, with twice the search. Of 63 main-group ones, 59 kept their ionisation energies and adiabatic affinity within 0.05 eV (about 0.5% of an ionisation energy), and in 1 a value changed by over 0.2 eV or only one search found the ion. Of 57 with a transition metal, 54 kept their ionisation energies and adiabatic affinity within 0.05 eV (about 0.5% of an ionisation energy), and in none a value changed by over 0.2 eV or only one search found the ion.", "check_in_a_second_code": "Psi4 1.11 repeated ωB97M-V's single points for 56 small molecules drawn at random, from its own first guess and with no search for the electronic state. Of 99 adiabatic ionisation energies and affinities, 88 agree within 0.02 eV (about 0.2% of an ionisation energy, or 1% of an affinity), and 9 differ by over 0.1 eV. In 8 of those Psi4's total energies are the higher, as they would be if it stopped in a higher state. The median difference is 0.3 meV. ", "ionisation": {"vertical_ionisation_energy": {"eV": {"ωB97M-V": 8.44, "PBE0-D3(BJ)": 8.32, "r²SCAN-D4": 8.25, "B2GP-PLYP-D3(BJ)": 8.49, "CCSD(T)": 8.64}, "agreement": "They agree on its sign, and span 0.39 eV (5% of ωB97M-V's).", "of_which_eV": {"spin–orbit": 0.0}}, "adiabatic_ionisation_energy": {"eV": {"ωB97M-V": 8.25, "PBE0-D3(BJ)": 8.14, "r²SCAN-D4": 8.07, "B2GP-PLYP-D3(BJ)": 8.31, "CCSD(T)": 8.45}, "agreement": "They agree on its sign, and span 0.38 eV (5% of ωB97M-V's).", "of_which_eV": {"zero-point": -0.02, "spin–orbit": 0.0}}, "the_ion's_relaxation_from_the_neutral's_structure_in_ωB97M-V_eV": -0.17, "the_orbital_that_is_emptied_in_ωB97M-V": {"percent_on": {"C 2p": 99}, "rms_radius_Å": 2.3, "without_that_electron_it_is_a": "doublet"}}, "attachment": {"notes": ["At the neutral's structure, styrene⁻ isn't bound in these calculations, so no vertical affinity is given.", "The lowest form found of styrene⁻ doesn't hold its electron in ωB97M-V."]}, "breaking": {"a_threshold_is": "The least energy that an electron has to bring, for two parts at rest in their lowest forms. An ion can appear later than that, since no barrier or rate of breaking is calculated, and attachment happens only at the molecule's resonances, which aren't calculated either. A negative threshold means that the step gives out energy. To break a bond into neutrals or an ion pair, an electron usually has to excite the molecule first, which can take several eV more than the energy given. Only the breaks that are listed were calculated, and another, such as one within a ligand or the loss of H2 or HX, may need less.", "breaks": [{"parts": [{"species": "Ph", "name": "phenyl radical", "spins": {"Ph": "doublet", "Ph⁺": "singlet", "Ph⁻": "singlet"}, "in_ωB97M-V_eV": {"adiabatic ionisation energy": 8.08, "adiabatic electron affinity": 1.12}}, {"species": "C2H3", "name": "vinyl radical", "spins": {"C2H3": "doublet", "C2H3⁺": "singlet", "C2H3⁻": "singlet"}, "in_ωB97M-V_eV": {"adiabatic ionisation energy": 8.45, "adiabatic electron affinity": 0.7}}], "thresholds": [{"bond dissociation energy at 0 K": "styrene → Ph + C2H3", "eV": {"ωB97M-V": 4.94, "PBE0-D3(BJ)": 4.85, "r²SCAN-D4": 4.59, "B2GP-PLYP-D3(BJ)": 4.96, "CCSD(T)": 4.94}, "agreement": "They agree on its sign, and span 0.37 eV (7% of ωB97M-V's).", "of_which_eV": {"zero-point": -0.27, "spin–orbit": 0.0}}, {"dissociative ionisation": "e⁻ + styrene → Ph⁺ + C2H3 + 2 e⁻", "eV": {"ωB97M-V": 13.02, "PBE0-D3(BJ)": 13.1, "r²SCAN-D4": 12.83, "B2GP-PLYP-D3(BJ)": 13.12, "CCSD(T)": 13.17}, "agreement": "They agree on its sign, and span 0.34 eV (3% of ωB97M-V's).", "of_which_eV": {"zero-point": -0.33, "spin–orbit": 0.0}, "dissociation_energy_of_styrene⁺_into_these_in_ωB97M-V_eV": 4.77}, {"dissociative ionisation": "e⁻ + styrene → Ph + C2H3⁺ + 2 e⁻", "eV": {"ωB97M-V": 13.4, "PBE0-D3(BJ)": 13.55, "r²SCAN-D4": 13.35, "B2GP-PLYP-D3(BJ)": 13.53, "CCSD(T)": 13.56}, "agreement": "They agree on its sign, and span 0.21 eV (2% of ωB97M-V's).", "of_which_eV": {"zero-point": -0.32, "spin–orbit": 0.0}, "dissociation_energy_of_styrene⁺_into_these_in_ωB97M-V_eV": 5.14}, {"dissociative attachment": "e⁻ + styrene → Ph⁻ + C2H3", "eV": {"ωB97M-V": 3.82, "PBE0-D3(BJ)": 3.94, "r²SCAN-D4": 3.74, "B2GP-PLYP-D3(BJ)": 3.9, "CCSD(T)": 3.82}, "agreement": "They agree on its sign, and span 0.20 eV (5% of ωB97M-V's).", "of_which_eV": {"zero-point": -0.34, "spin–orbit": 0.0}}, {"dissociative attachment": "e⁻ + styrene → Ph + C2H3⁻", "eV": {"ωB97M-V": 4.24, "PBE0-D3(BJ)": 4.33, "r²SCAN-D4": 4.13, "B2GP-PLYP-D3(BJ)": 4.36, "CCSD(T)": 4.27}, "agreement": "They agree on its sign, and span 0.23 eV (5% of ωB97M-V's).", "of_which_eV": {"zero-point": -0.29, "spin–orbit": 0.0}}, {"ion pair": "e⁻ + styrene → Ph⁻ + C2H3⁺ + e⁻", "eV": {"ωB97M-V": 12.27, "PBE0-D3(BJ)": 12.64, "r²SCAN-D4": 12.5, "B2GP-PLYP-D3(BJ)": 12.47, "CCSD(T)": 12.45}, "agreement": "They agree on its sign, and span 0.37 eV (3% of ωB97M-V's).", "of_which_eV": {"zero-point": -0.39, "spin–orbit": 0.0}}]}, {"parts": [{"species": "C8H7 (SMILES [CH]=Cc1ccccc1)", "spins": {"C8H7 (SMILES [CH]=Cc1ccccc1)": "doublet", "C8H7⁺ (from the SMILES [CH]=Cc1ccccc1)": "singlet", "C8H7⁻ (from the SMILES [CH]=Cc1ccccc1)": "singlet"}, "in_ωB97M-V_eV": {"adiabatic ionisation energy, to C8H7⁺ (from the SMILES [CH]=Cc1ccccc1) (rearranged)": 6.26, "adiabatic electron affinity": 1.27}, "notes": ["C8H7⁺ (from the SMILES [CH]=Cc1ccccc1) has 1 stretched or broken C–H bond (2.07 Å) and 1 new C–H contact at a bonding distance (1.10 Å).", "In the search's def2-SVP, the lowest form with the neutral's bonds is a triplet 1.9 eV higher, which may not be a minimum."]}, {"species": "H", "name": "hydrogen atom", "spins": {"H": "doublet", "H⁺": "singlet", "H⁻": "singlet"}, "in_ωB97M-V_eV": {"adiabatic ionisation energy": 13.45, "adiabatic electron affinity": 0.76}}], "thresholds": [{"bond dissociation energy at 0 K": "styrene → C8H7 (SMILES [CH]=Cc1ccccc1) + H", "eV": {"ωB97M-V": 4.73, "PBE0-D3(BJ)": 4.58, "r²SCAN-D4": 4.5, "B2GP-PLYP-D3(BJ)": 4.71, "CCSD(T)": 4.72}, "agreement": "They agree on its sign, and span 0.23 eV (5% of ωB97M-V's).", "of_which_eV": {"zero-point": -0.38, "spin–orbit": 0.0}}, {"dissociative ionisation": "e⁻ + styrene → C8H7⁺ (from the SMILES [CH]=Cc1ccccc1) (rearranged) + H + 2 e⁻", "eV": {"ωB97M-V": 10.99, "PBE0-D3(BJ)": 10.94, "r²SCAN-D4": 10.89, "B2GP-PLYP-D3(BJ)": 10.94, "CCSD(T)": 11.16}, "agreement": "They agree on its sign, and span 0.27 eV (2% of ωB97M-V's).", "of_which_eV": {"zero-point": -0.35, "spin–orbit": 0.0}, "dissociation_energy_of_styrene⁺_into_these_in_ωB97M-V_eV": 2.73}, {"dissociative ionisation": "e⁻ + styrene → C8H7 (SMILES [CH]=Cc1ccccc1) + H⁺ + 2 e⁻", "eV": {"ωB97M-V": 18.18, "PBE0-D3(BJ)": 18.22, "r²SCAN-D4": 18.1, "B2GP-PLYP-D3(BJ)": 18.29, "CCSD(T)": 18.32}, "agreement": "They agree on its sign, and span 0.22 eV (1% of ωB97M-V's).", "of_which_eV": {"zero-point": -0.38, "spin–orbit": 0.0}, "dissociation_energy_of_styrene⁺_into_these_in_ωB97M-V_eV": 9.93}, {"dissociative attachment": "e⁻ + styrene → C8H7⁻ (from the SMILES [CH]=Cc1ccccc1) + H", "eV": {"ωB97M-V": 3.46, "PBE0-D3(BJ)": 3.48, "r²SCAN-D4": 3.44, "B2GP-PLYP-D3(BJ)": 3.49, "CCSD(T)": 3.48}, "agreement": "They agree on its sign, and span 0.05 eV (1% of ωB97M-V's).", "of_which_eV": {"zero-point": -0.42, "spin–orbit": 0.0}}, {"dissociative attachment": "e⁻ + styrene → C8H7 (SMILES [CH]=Cc1ccccc1) + H⁻", "eV": {"ωB97M-V": 3.97, "PBE0-D3(BJ)": 4.0, "r²SCAN-D4": 3.82, "B2GP-PLYP-D3(BJ)": 4.21, "CCSD(T)": 4.0}, "agreement": "They agree on its sign, and span 0.39 eV (10% of ωB97M-V's).", "of_which_eV": {"zero-point": -0.38, "spin–orbit": 0.0}}, {"ion pair": "e⁻ + styrene → C8H7⁺ (from the SMILES [CH]=Cc1ccccc1) (rearranged) + H⁻ + e⁻", "eV": {"ωB97M-V": 10.22, "PBE0-D3(BJ)": 10.35, "r²SCAN-D4": 10.21, "B2GP-PLYP-D3(BJ)": 10.44, "CCSD(T)": 10.44}, "agreement": "They agree on its sign, and span 0.23 eV (2% of ωB97M-V's).", "of_which_eV": {"zero-point": -0.35, "spin–orbit": 0.0}}]}], "notes": ["In ωB97M-V the lowest dissociative ionisation here is e⁻ + styrene → C8H7⁺ (from the SMILES [CH]=Cc1ccccc1) (rearranged) + H + 2 e⁻, at 10.99 eV. It's the lowest in the other methods too.", "Of the thresholds given, the lowest whose ion keeps its own bonds is e⁻ + styrene → Ph⁺ + C2H3 + 2 e⁻, at 13.02 eV.", "In ωB97M-V the lowest dissociative attachment here is e⁻ + styrene → C8H7⁻ (from the SMILES [CH]=Cc1ccccc1) + H, at 3.46 eV. It's the lowest in the other methods too."]}, "structures": [{"species": "styrene", "spin": "singlet", "starts_relaxed": {"by the learned potential": 32, "by DFT": 1}, "in_ωB97X-D3(BJ)": {"parts": [{"part": "CH2", "count": 1, "distances_Å": {"C–H": [1.094, 1.094]}, "Hirshfeld_charge_e": 0.0}, {"part": "CH", "count": 1, "distances_Å": {"C–C": 1.337, "C–H": 1.097}, "Hirshfeld_charge_e": 0.0}, {"part": "C", "count": 1, "distances_Å": {"C–C": 1.482}, "Hirshfeld_charge_e": -0.01}, {"part": "CH", "count": 2, "distances_Å": {"C–C": 1.405, "C–H": 1.093}, "Hirshfeld_charge_e": 0.01}, {"part": "CH", "count": 2, "distances_Å": {"C–C": 1.393, "C–H": 1.094}, "Hirshfeld_charge_e": 0.0}, {"part": "CH", "count": 1, "distances_Å": {"C–C": [1.395, 1.403], "C–H": 1.095}, "Hirshfeld_charge_e": 0.0}], "zero_point_energy_eV": 3.671, "atoms_Å": "C 0.000 0.000 0.000; C -0.978 -0.784 -0.464; C -2.436 -0.539 -0.362; C -2.971 0.679 0.088; C -4.349 0.864 0.176; C -5.223 -0.164 -0.186; C -4.707 -1.378 -0.639; C -3.326 -1.560 -0.727; H -0.200 0.937 0.528; H 1.050 -0.277 -0.131; H -0.704 -1.720 -0.966; H -2.302 1.498 0.366; H -4.745 1.821 0.527; H -6.305 -0.016 -0.118; H -5.382 -2.189 -0.928; H -2.926 -2.514 -1.084"}}, {"species": "styrene⁺", "spin": "doublet", "⟨S²⟩_in_ωB97M-V": 0.8, "starts_relaxed": {"by the learned potential": 38, "by DFT": 2}, "in_ωB97X-D3(BJ)": {"parts": [{"part": "CH2", "count": 1, "distances_Å": {"C–H": [1.093, 1.094]}, "Hirshfeld_charge_e": 0.26, "Hirshfeld_spin": 0.41}, {"part": "CH", "count": 1, "distances_Å": {"C–C": 1.378, "C–H": 1.095}, "Hirshfeld_charge_e": 0.11, "Hirshfeld_spin": 0.02}, {"part": "C", "count": 1, "distances_Å": {"C–C": 1.423}, "Hirshfeld_charge_e": 0.06, "Hirshfeld_spin": 0.15}, {"part": "CH", "count": 1, "distances_Å": {"C–C": 1.439, "C–H": 1.091}, "Hirshfeld_charge_e": 0.1, "Hirshfeld_spin": 0.11}, {"part": "CH", "count": 1, "distances_Å": {"C–C": 1.374, "C–H": 1.092}, "Hirshfeld_charge_e": 0.09, "Hirshfeld_spin": -0.01}, {"part": "CH", "count": 1, "distances_Å": {"C–C": 1.414, "C–H": 1.094}, "Hirshfeld_charge_e": 0.17, "Hirshfeld_spin": 0.24}, {"part": "CH", "count": 1, "distances_Å": {"C–C": 1.413, "C–H": 1.092}, "Hirshfeld_charge_e": 0.09, "Hirshfeld_spin": -0.01}, {"part": "CH", "count": 1, "distances_Å": {"C–C": [1.375, 1.438], "C–H": 1.093}, "Hirshfeld_charge_e": 0.11, "Hirshfeld_spin": 0.1}], "zero_point_energy_eV": 3.654, "atoms_Å": "C 0.000 0.000 0.000; C -1.000 -0.876 -0.361; C -2.396 -0.613 -0.276; C -2.932 0.631 0.211; C -4.292 0.822 0.269; C -5.164 -0.209 -0.151; C -4.668 -1.440 -0.634; C -3.309 -1.642 -0.696; H -0.201 1.000 0.393; H 1.050 -0.292 -0.100; H -0.706 -1.858 -0.746; H -2.261 1.427 0.536; H -4.703 1.764 0.637; H -6.246 -0.048 -0.101; H -5.362 -2.221 -0.952; H -2.902 -2.587 -1.067"}}], "run_times": ["search over shapes, conformers and spins, with the learned potential OrbMol-v2, 2 runs (15 to 16 atoms): 43 to 55 s each on 4 vCPUs (AMD EPYC).", "ωB97X-D3(BJ) relaxations of a neutral species, with its vibrations, and its single points in four functionals and with spin–orbit coupling, and its ions at that structure, its Hartree–Fock orbitals and its dipole in small fields, in PySCF, 2 runs (15 to 16 atoms): 347 to 879 s each on 8 vCPUs (AMD EPYC, Intel Xeon).", "CCSD(T) in a quadruple-zeta basis, in PySCF, 9 runs (15 to 16 atoms): 354 to 2,763 s each on 16 vCPUs (AMD EPYC, Intel Xeon).", "search over the ions' shapes, conformers and spins, with the learned potential OrbMol-v2, 4 runs (5 to 16 atoms): 35 to 142 s each on 4 vCPUs (AMD EPYC).", "ωB97X-D3(BJ) relaxations of a cation, with its vibrations, and its single points in four functionals and with spin–orbit coupling, in PySCF, 2 runs (15 to 16 atoms): 328 to 350 s each on 8 vCPUs (AMD EPYC).", "ωB97X-D3(BJ) relaxations of an anion, in PySCF (16 atoms): 576 s on 8 vCPUs (AMD EPYC).", "ωB97X-D3(BJ) relaxations of a neutral species, with its vibrations, and its single points in four functionals and with spin–orbit coupling, and its ions at that structure, its Hartree–Fock orbitals and its dipole in small fields, in PySCF, 3 runs (1 to 11 atoms): 6 to 1,164 s each on 4 vCPUs (AMD EPYC).", "CCSD(T) in a quadruple-zeta basis, in PySCF, 6 runs (11 atoms): 66 to 572 s each on 8 vCPUs (AMD EPYC).", "ωB97X-D3(BJ) relaxations of a cation, with its vibrations, and its single points in four functionals and with spin–orbit coupling, in PySCF, 3 runs (1 to 11 atoms): 4 to 620 s each on 4 vCPUs (AMD EPYC).", "ωB97X-D3(BJ) relaxations of an anion, with its vibrations, and its single points in four functionals and with spin–orbit coupling, in PySCF, 3 runs (1 to 11 atoms): 4 to 691 s each on 4 vCPUs (AMD EPYC, Intel Xeon).", "CCSD(T) in a quadruple-zeta basis, in PySCF, 6 runs (1 to 5 atoms): 4 to 20 s each on 4 vCPUs (AMD EPYC).", "ωB97X-D3(BJ) relaxations of an anion, with its vibrations, and its single points in four functionals and with spin–orbit coupling, in PySCF (15 atoms): 811 s on 8 vCPUs (AMD EPYC)."]}